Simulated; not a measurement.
{"formula": "Ge3Si13", "space_group": "P1", "property": "orbital make-up of the electronic states", "method": {"name": "r²SCAN, with Löwdin's projections of the states", "program": "our DFT code", "known_error": "In our tests on 61 crystals, our DFT code and VASP agreed within 0.05 eV on a centre and 1 point on a share nine times in ten, but another choice of orbitals often changes a share by 10 to 60% of itself, and typically moves a centre by 0.1 eV, or by 0.3 for an early metal's d and 0.7 for a metal's p."}, "notes": ["Our DFT code projects the states on free atoms' orbitals, made orthogonal by Löwdin's method, and our own script averages over energy, so counts and shares are approximate.", "A shell's centre is the mean energy of the middle 80% of its filled states, over all its element's atoms, and its marks are the means around their 10% and 90% points. Its count includes its share of the bonds, so a formally empty shell has one too.", "Energies are from the valence-band top, and states are counted down to −17 eV. A shell may have gaps between its marks, so its centre is a mean and needn't be a level. Weight in a distant band can pull a mark far out, and the centre too.", "The shares of the highest filled and the lowest empty state are means over any states that are degenerate with them. Those within 0.3 eV can differ, since a flatter band nearby can outweigh that state.", "The rest of the states lies in shells that aren't named, such as most elements' outer s, or in no orbital, as between the atoms."], "values": {"filled_shells": {"Ge 4s": {"electrons_per_atom": 1.3, "centre_eV": -9.29, "lower_mark_eV": -11.8, "upper_mark_eV": -5.0}, "Ge 4p": {"electrons_per_atom": 2.8, "centre_eV": -3.56, "lower_mark_eV": -8.6, "upper_mark_eV": -1.2}, "Si 3p": {"electrons_per_atom": 2.8, "centre_eV": -3.74, "lower_mark_eV": -8.7, "upper_mark_eV": -1.4}}, "shares_within_0.3_eV_of_the_valence_band_top_percent": {"Si 3p": 74, "Ge 4p": 23, "the rest": 4}, "shares_within_0.3_eV_of_the_conduction_band_bottom_percent": {"Si 3p": 48, "Ge 4p": 9, "Ge 4s": 8, "the rest": 36}, "shares_of_the_highest_filled_state_percent": {"Si 3p": 73, "Ge 4p": 23, "the rest": 4}, "shares_of_the_lowest_empty_state_percent": {"Si 3p": 48, "Ge 4p": 9, "Ge 4s": 8, "the rest": 36}}, "structure": {"cell": {"a": 6.714, "b": 8.667, "c": 12.257, "alpha": 106.43, "beta": 90, "gamma": 104.97}, "sites": [["Ge", "1a", 0, 0, 0], ["Ge", "1a", 0.0032, 0.497, 0.2536], ["Ge", "1a", 0.1283, 0.8701, 0.1274], ["Ge", "1a", 0.1905, 0.0639, 0.3193], ["Ge", "1a", 0.3793, 0.6246, 0.8759], ["Ge", "1a", 0.8143, 0.4341, 0.9385], ["Si", "1a", 0.0653, 0.1853, 0.6891], ["Si", "1a", 0.0655, 0.6875, 0.4431], ["Si", "1a", 0.13, 0.3708, 0.8758], ["Si", "1a", 0.1901, 0.5599, 0.5647], ["Si", "1a", 0.2516, 0.7503, 0.7496], ["Si", "1a", 0.2558, 0.2512, 0.0017], ["Si", "1a", 0.3173, 0.9346, 0.4436], ["Si", "1a", 0.3197, 0.4359, 0.189], ["Si", "1a", 0.3789, 0.1247, 0.6286], ["Si", "1a", 0.4431, 0.3147, 0.3156], ["Si", "1a", 0.4449, 0.8107, 0.0662], ["Si", "1a", 0.5025, 0.9987, 0.7522], ["Si", "1a", 0.5033, 0.4998, 0.5024], ["Si", "1a", 0.5612, 0.1819, 0.9396], ["Si", "1a", 0.566, 0.6866, 0.1912], ["Si", "1a", 0.6273, 0.3732, 0.626], ["Si", "1a", 0.6268, 0.8721, 0.3786], ["Si", "1a", 0.6854, 0.0616, 0.0664], ["Si", "1a", 0.6932, 0.5614, 0.8108], ["Si", "1a", 0.7492, 0.2452, 0.2538], ["Si", "1a", 0.7527, 0.7488, 0.5031], ["Si", "1a", 0.8139, 0.937, 0.6888], ["Si", "1a", 0.8719, 0.123, 0.3798], ["Si", "1a", 0.8734, 0.6217, 0.1282], ["Si", "1a", 0.9395, 0.8102, 0.8105], ["Si", "1a", 0.9394, 0.3113, 0.5655]], "relaxed_in": "r²SCAN", "starting_structure": "a calculated one from the Open Quantum Materials Database"}, "ground_state": {"method": "r²SCAN", "program": "our DFT code", "energy_above_hull_meV_per_atom": 5, "magnetic_order": "none"}, "notes_on_the_results": {"notes": ["The remaining notes are on the crystal's structure and ground state.", "At its size, the gap in r²SCAN is typically 20 to 40% too narrow, by our tests, and can be under half the real one."]}, "run_times": {"this_property": ["Our DFT code, r²SCAN single point with density of states (32 atoms, 60 k-points, 315-point k-mesh for the density of states): 3.5 min on 16 vCPUs (AMD EPYC)."]}}